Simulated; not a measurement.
{"formula": "GdCrIrO6", "space_group": "P-31c", "property": "electric field gradients and quadrupole couplings", "method": {"name": "r²SCAN+U (U = 1 eV on Cr)", "program": "dft", "known_error": "These runs use the DFT code's usual PAW data, as the ground state did."}, "notes": ["The gradients are for atoms at rest. Vzz is the tensor's principal value of largest size. A coupling is the size of eQVzz/h, for the isotope's tabulated quadrupole moment Q (Stone, IAEA, INDC(NDS)-0833, 2021).", "Spin–orbit coupling is left out, which can move the gradients at and beside Gd and Ir. In our tests it moved some heavy elements' by next to nothing, and Bi's in Bi₂Se₃ by over half.", "The gradient at Gd is less sure than the known error says: in our tests on three metals, Gd's was 0.4 to 1.6 times the measured one.", "The gradients are those of the magnetic state, whose order, uneven filling of the orbitals or slight distortion can give a site a gradient or an asymmetry that the structure's symmetry forbids. Where it makes a site's atoms differ, the largest is given. An NQR line leaves out the hyperfine field of that order, which would split it.", "The gradient at Ir depends on how its open d shell is filled, which spin–orbit coupling, left out here, can change. In our tests on four salts of Fe with nearly degenerate d orbitals, the splittings were mostly 1.6 to 3 times too large.", "The remaining notes are on the crystal's structure and ground state.", "The magnetic orders were compared without spin–orbit coupling, which is strong on Ir, and can change which is lowest.", "r²SCAN+U can choose the wrong magnetic order, or give one to a crystal that really has none."], "caution": "The crystal's structure or ground state is in some doubt; see the notes after the results.", "values": {"sites": {"Gd": {"Vzz_1e21_V_per_m2": -5.31, "asymmetry": 0.0, "isotope": "155Gd", "quadrupole_coupling_size_MHz": 163, "highest_NQR_line_MHz": 81.6}, "Cr": {"Vzz_1e21_V_per_m2": 0.49, "asymmetry": 0.0, "isotope": "53Cr", "quadrupole_coupling_size_MHz": 1.78, "highest_NQR_line_MHz": 0.89}, "Ir": {"Vzz_1e21_V_per_m2": 6.98, "asymmetry": 0.0, "Vzz_axis": "along c", "isotope": "191Ir", "quadrupole_coupling_size_MHz": 138, "highest_NQR_line_MHz": 68.9}, "O": {"Vzz_1e21_V_per_m2": 5.93, "asymmetry": 0.3, "isotope": "17O", "quadrupole_coupling_size_MHz": 3.67, "highest_NQR_line_MHz": 1.08}}}, "structure": {"cell": {"a": 5.102, "c": 9.819}, "sites": [["Gd", "2b", 0, 0, 0], ["Cr", "2c", "1/3", "2/3", 0.25], ["Ir", "2d", "2/3", "1/3", 0.25], ["O", "12i", 0.0022, 0.3654, 0.6419]], "relaxed_in": "r²SCAN+U (U = 1 eV on Cr)", "starting_structure": "a calculated one from the Open Quantum Materials Database"}, "ground_state": {"method": "r²SCAN+U", "program": "dft", "energy_above_hull_meV_per_atom": 51, "magnetic_order": "ferrimagnetic"}, "notes_on_the_results": {"notes": ["By Löwdin's projections in the DFT code, Ir's d orbitals hold 6.63 electrons, and dxy + dx²−y² − (dxz + dyz)/2 − dz² is 0.00, with z along the axis of Vzz. These counts move charge from anions to cations, so they compare only between sites with like neighbours, and to about 0.03 electron. A positive imbalance makes Vzz more positive, but uneven p orbitals, which aren't counted, often outweigh it.", "The gradient at Ir is less sure than the known error says.", "The remaining notes are on the crystal's structure and ground state.", "The electrons with a U may settle in several states, and this is the lowest that a search found in this cell.", "The crystal has moments on Ir, which has no U, and in our tests on such compounds so narrow a gap in r²SCAN+U was typically a seventh of HSE06's."]}, "run_times": {"this_property": ["r²SCAN+U single point with electric field gradients (18 atoms, 256 k-points, spin-polarised): 2.7 min on 4 vCPUs (Intel Xeon).", "r²SCAN+U single point (18 atoms, 256 k-points, spin-polarised): 44 s on 16 vCPUs (Intel Xeon).", "Together these used 23 vCPU-minutes."]}}